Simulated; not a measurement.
{"formula": "Pd4Pt5Cu2", "space_group": "C2/m", "property": "Bader charges", "method": {"name": "r²SCAN, with Bader's analysis of the density", "program": "our DFT code", "known_error": "In our tests on over 100 crystals, our DFT code's and VASP's mean charges of an element differed by 0.01 e in the median, and by about 0.3 e at most, in perchlorates, where our DFT code's match a calculation with all the electrons."}, "notes": ["Sites are numbered by element in the order of the structure's list, and are given only where an element's atoms differ by 0.05 e or more.", "A Bader charge is not an oxidation state: in a salt it's usually smaller, and in an alloy it also counts how the atoms share the space.", "Our own script averages the atoms' charges, and gives any maximum of the density on a bond between two like atoms of a non-metal or metalloid to those atoms.", "Electrons between the atoms, as in an electride, count as an atom's unless the density has a maximum there.", "The values leave out spin–orbit coupling."], "values": {"mean_charges_e": {"Pd": 0.03, "Pt": -0.18, "Cu": 0.38}, "charges_of_unlike_sites_e": {"Pd1": 0.08, "Pd2": -0.01}, "mean_basin_volumes_Å3": {"Pd": 14.3, "Pt": 16.2, "Cu": 10.6}}, "structure": {"cell": {"a": 13.996, "b": 3.871, "c": 6.115, "beta": 105.43}, "sites": [["Pd", "4i", 0.1824, 0, 0.8995], ["Pd", "4i", 0.4545, 0, 0.2813], ["Pt", "2a", 0, 0, 0], ["Pt", "4i", 0.2726, 0, 0.3687], ["Pt", "4i", 0.3676, 0, 0.817], ["Cu", "4i", 0.0885, 0, 0.4524]], "relaxed_in": "r²SCAN", "starting_structure": "a calculated one from the Alexandria database"}, "ground_state": {"method": "r²SCAN", "program": "our DFT code", "energy_above_hull_meV_per_atom": 20, "magnetic_order": "none"}, "run_times": {"this_property": ["Our DFT code, r²SCAN single point with Bader charges (11 atoms, 600 k-points): 25 s on 16 vCPUs (AMD EPYC)."]}}